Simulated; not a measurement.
{"material": "amorphous Si₆₅Al₂₁B₁₄ oxide", "nominal_atomic_percent": {"Al": 7.43, "B": 4.96, "O": 64.6, "Si": 23.01}, "how_its_cells_were_made": "The learned potential PET-MAD-S 1.6 cooled 6 melts of about 98 atoms (starting temperature 3900 to 4500 K) at 110 to 120 K/ps, with its pressure corrected to DFT's, to 45% of their starting temperature, and then to 300 K in a few ps. VASP, in r²SCAN+rVV10 without spin, then relaxed each glass's atoms and volume at 0 K. Springs kept the hot anions from pairing. So fast a quench leaves more disorder than a real glass has, and the composition may really crystallise or unmix.", "cell": "Number 1 of 6. One cell's values scatter about the glass's.", "atoms_in_the_cell": {"Al": 7, "B": 5, "O": 64, "Si": 23}, "structure": {"method": "A learned potential's quench, last relaxed in r²SCAN+rVV10 by our DFT code.", "cubic_cell_side_angstrom": 11.53, "positions_angstrom": {"Al": [[8.74, 5.75, 2.43], [1.16, 1.68, 1.87], [10.43, 8.45, 10.42], [10.28, 3.65, 0.05], [5.64, 4.77, 2.89], [8.72, 1.45, 6.24], [9.28, 0.04, 3.98]], "B": [[10.38, 1.27, 1.8], [2.28, 1.06, 8.84], [0.9, 3.1, 4.38], [3.02, 5.77, 10.28], [5.55, 2.74, 3.85]], "O": [[10.55, 9.48, 0.36], [4.15, 8.78, 3.19], [10.1, 0.39, 5.57], [8.0, 9.86, 6.15], [2.54, 1.0, 1.16], [9.71, 1.35, 2.97], [7.38, 7.77, 7.55], [4.0, 10.99, 11.14], [9.85, 7.89, 6.88], [0.08, 9.79, 5.69], [11.06, 11.35, 7.85], [10.74, 7.95, 4.0], [2.94, 5.41, 0.08], [2.45, 7.31, 1.8], [1.5, 2.41, 3.38], [2.41, 9.93, 1.6], [8.77, 8.4, 9.82], [6.25, 10.11, 4.09], [8.24, 7.76, 4.81], [7.1, 10.11, 8.59], [9.61, 0.48, 0.73], [0.67, 7.24, 6.05], [1.63, 1.97, 8.04], [4.67, 11.14, 2.13], [1.89, 5.82, 9.54], [6.98, 5.44, 1.97], [5.67, 2.9, 2.39], [1.9, 11.27, 8.92], [11.08, 2.47, 1.24], [4.27, 6.11, 9.76], [8.88, 7.44, 2.32], [3.37, 1.51, 9.5], [5.71, 11.41, 6.3], [1.51, 3.15, 5.64], [0.03, 9.26, 9.33], [0.03, 0.22, 1.76], [1.17, 0.57, 5.86], [6.04, 8.13, 9.79], [9.17, 3.03, 5.8], [11.36, 4.37, 10.48], [9.15, 9.95, 3.44], [4.18, 5.45, 2.42], [11.18, 6.93, 10.73], [7.8, 0.56, 4.89], [11.22, 6.02, 8.28], [7.89, 0.99, 7.66], [6.58, 3.65, 0.13], [5.24, 1.56, 4.35], [3.8, 10.99, 4.6], [3.54, 1.49, 6.37], [5.71, 3.94, 4.42], [4.81, 7.2, 0.51], [8.26, 0.22, 10.13], [9.01, 4.9, 0.77], [10.22, 5.44, 5.98], [9.05, 2.63, 10.92], [4.8, 1.85, 0.05], [8.97, 4.76, 3.77], [7.24, 1.27, 0.87], [5.81, 0.68, 9.42], [11.24, 3.72, 4.22], [6.86, 6.01, 10.84], [11.51, 0.07, 10.55], [1.67, 8.68, 3.94]], "Si": [[5.47, 6.87, 10.58], [3.38, 11.16, 1.11], [8.47, 1.23, 11.33], [10.9, 6.61, 6.83], [0.36, 10.79, 9.15], [4.51, 0.62, 5.47], [7.38, 4.99, 0.4], [7.25, 0.14, 8.86], [0.26, 5.79, 9.8], [8.36, 8.26, 6.36], [9.22, 8.34, 3.6], [11.41, 11.25, 6.28], [3.61, 6.34, 1.23], [6.92, 10.79, 5.41], [4.52, 0.8, 10.37], [1.95, 1.85, 6.46], [9.88, 4.21, 4.98], [10.93, 10.99, 0.4], [6.04, 2.34, 0.89], [4.75, 10.24, 3.48], [7.4, 8.57, 9.01], [0.44, 8.4, 4.93], [2.61, 8.67, 2.63]]}}, "density": {"method": "The volume that VASP's r²SCAN+rVV10 gave after the learned potential's quench.", "known_error": "It was 4% from the measured density (root mean square) in 45 oxide glasses and dense films.", "caution": "Some of these results are doubtful; see the notes after them.", "g_per_cm3": 2.07, "notes_on_the_results": {"caution": ["In this cell, 9.6% of the volume lies over 2.2 Å from any atom, where another cell of this glass has 1%. Such holes can put the density, the conductivity and the dielectric constants far under a dense film's."]}}, "thermal_conductivity": {"method": "Calculated by the harmonic theory of Allen and Feldman, in r²SCAN+rVV10 without spin, by our plane-wave PAW DFT code. That relaxed the cell's atoms again at its volume, to 0.003 eV/Å, and found its force constants by perturbation theory, at 500 eV and Γ. They were interpolated to 4×4×4 wavevectors, with the long-ranged forces of the Born charges. A mode's diffusivity sums its couplings to the others by the heat flux, and we gave that sum's delta function a Gaussian's standard deviation of 1.6 meV, which is four spacings of the lower half of the modes. The modes have Bose–Einstein statistics, and the structure is frozen at every temperature. Anharmonicity, the long free paths of sound waves, any electrons' heat and a film's interfaces are left out.", "known_error": "It usually reads low, and it failed its check on films. For about 55 bulk oxide glasses at room temperature, it gave a median 0.8 of the measured value, and 0.65 to 1.1 for eight in ten. About a quarter of those were measured as diffusivities, which we multiplied by our own heat capacities. For 19 oxide and nitride films the median was 0.8 too, but that range was 0.5 to 1.6, and it predicted the changes between one laboratory's films no better than assuming none. In–Zn and In–Ga–Zn oxides read 0.45 to 0.75, and no oxide of Hf or Zr could be checked. Other temperatures are nearly unchecked, and the cold values can be much lower still, as Si₃N₄'s was at 100 K.", "at_300_k_w_per_m_k": 0.748, "along_x_y_and_z_at_300_k_w_per_m_k": [0.785, 0.697, 0.763], "by_temperature_w_per_m_k": {"100 K": 0.364, "150 K": 0.509, "200 K": 0.613, "250 K": 0.69, "300 K": 0.748, "400 K": 0.83, "500 K": 0.881, "600 K": 0.915}}, "dielectric_response": {"method": "Perturbation theory in r²SCAN+rVV10 by our DFT code, on a shifted 2×2×2 mesh, with the ions' part from the harmonic modes at Γ. One soft mode can dominate that part in a cell.", "known_error": "These weren't themselves checked against measurements. In 356 oxide cells both constants were a median 2% above those of a method in VASP, whose static constant erred by about 25% against measured oxides. That one was 1.6 to 1.8 times too high for five of nine films with much La or Zr, and only 0.4 to 0.6 of the four highest measured constants, those of Nb₂O₅, SrTa₂O₆, LaLuO₃ and a bismuth borate.", "electronic_dielectric_constant": 2.09, "static_dielectric_constant": 3.67, "mean_born_charges_e": {"Al": 2.58, "B": 2.1, "O": -1.57, "Si": 3.12}}, "run_times": ["r²SCAN+rVV10 relaxation, perturbation theory with a field and Allen–Feldman sums in our DFT code (99 atoms): 490 s on 16 vCPUs (AMD EPYC)."]}